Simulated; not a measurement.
{"formula": "As2Te3", "space_group": "C2/m", "property": "a dopant's or impurity's charge states, levels and formation energy", "of": {"defect": "interstitial Si"}, "series": ["Guests between the atoms in As2Te3 (C2/m)", "Si between the atoms in different crystals"], "results": {"r²SCAN+rVV10": {"method": {"name": "r²SCAN+rVV10 supercell at one k-point, searched from several starting structures in PBEsol, with more supplied afterwards, corrected for its size, and set against HSE06's band edges, with the energies of the states that are stable or nearly so from a larger supercell of 100 atoms at four k-points", "program": "VASP 6.6.1 for the supercells and the alignment of the band edges, and our DFT code for the host's permittivities, gap in HSE06 and competing phases, with our own scripts for the search, the relaxations and the size correction", "known_error": "As it's run here, against 10 measured levels of interstitials (all in Si or Ge), this method was 0.08 eV off on average, or 7% of the gap (18% at worst), where guessing mid-gap is 27% off. Any that it didn't find in the gap (2) count as at its edge. That passed our mark. For impurities of all sorts it missed our pass mark in Ge, since it lacked over a fifth of the levels and it often mistook the change from one guest to another: 29 levels were 24% of the gap off on average, and mostly too high. The tests of the method as it's run here weren't blind: the calculation, and our rules for which values count, were refined after results on those cases had been seen, though nothing was fitted to them. Formation energies were checked only for 8 interstitial 3d metals in Si, and were 0.43 eV (16%) from measured ones on average, and mostly too low.", "formation_energies": "They are VASP's, all lowered by 0.04 eV, which is our DFT code's difference from it on single points at a charge of +2, each with its own elements. That is because VASP's PAW files here are lighter."}, "values": {"host_band_gap_in_HSE06_eV": 0.76, "stable_charges": [2, 0], "further_charges_may_be_stable": true, "transition_levels": [{"charges": "+2/0", "above_valence_band_eV": 0.57, "below_conduction_band_eV": 0.19}], "formation_energy_with_fermi_level_at_valence_band_top_eV": {"+4": 0.3, "+3": 0.5, "+2": 0.13, "0": 1.28}, "formation_energy_with_fermi_level_in_mid_gap_eV": 0.9, "growth_for_these_energies": {"favours_the_defect": "most", "chemical_potentials_from_elements_at_0_K_eV": {"Si": -0.28}, "in_equilibrium_with": ["elemental Te", "solid SiAs₂ from the Materials Project"]}}, "bader_charges": {"method": "Bader's partition of r²SCAN+rVV10's density in our DFT code, on VASP's structures and spins, in units of e. They are usually much smaller than formal charges.", "by_the_cell's_charge": {"+2": {"guest": 0.84, "nearest_neighbours": [{"element": "As", "count": 1, "mean_charge": -0.16, "in_the_perfect_crystal": 0.08}, {"element": "Te", "count": 3, "mean_charge": -0.23, "in_the_perfect_crystal": -0.07}]}, "0": {"guest": 0.82, "nearest_neighbours": [{"element": "As", "count": 1, "mean_charge": -0.16, "in_the_perfect_crystal": 0.08}, {"element": "Te", "count": 3, "mean_charge": -0.27, "in_the_perfect_crystal": -0.07}]}}}, "second_code": {"method": "Our DFT code repeated the stable states in r²SCAN+rVV10 as single points on VASP's structures and spins, with its own PAW files and its own energies of the elements. It then searched each for a lower electronic state, with the spin free and the atoms held. The structures, the band edges, any change in a larger supercell and any hydrogen-like estimate are taken from the first calculation, so those aren't checked.", "levels_above_valence_band": {"(+2/0)": {"VASP_eV": 0.57, "dft_eV": 0.58, "difference_as_percent_of_the_gap": 1.8}}, "formation_energy_from_the_elements_in_mid_gap": {"VASP_eV": 0.66, "dft_eV": 0.62, "difference_as_percent": -6.1}, "search_by_charge": {"+2": "It found no state more than 0.05 eV lower.", "0": "It found no state more than 0.05 eV lower."}}}, "HSE06": {"method": {"name": "HSE06 supercell at one k-point, with the atoms relaxed from where r²SCAN+rVV10 left them after a search in PBEsol, and also from where the other hybrid did, and from the structures that were supplied afterwards, and corrected for its size, with r²SCAN+rVV10's changes of energy in a larger supercell of 100 atoms at four k-points", "program": "Our DFT code, after the semilocal runs in VASP 6.6.1, with our own scripts for the search, the relaxations and the size correction", "known_error": "As it's run here, against 9 measured levels of interstitials (all in Si or Ge), this method was 0.13 eV off on average, or 12% of the gap (28% at worst), where guessing mid-gap is 26% off. Any that it didn't find in the gap (2) count as at its edge. That missed our pass mark, since it lacked over a fifth of the levels. It gave no value for 1 more. For impurities of all sorts it missed our pass mark in Ge, since it lacked over a fifth of the levels and it often mistook the change from one guest to another: 30 levels were 24% of the gap off on average, and mostly too high. The tests of the method as it's run here weren't blind: the calculation, and our rules for which values count, were refined after results on those cases had been seen, though nothing was fitted to them."}, "values": {"host_band_gap_eV": 0.73, "stable_charges": [2, 0], "further_charges_may_be_stable": true, "transition_levels": [{"charges": "+2/0", "above_valence_band_eV": 0.59, "below_conduction_band_eV": 0.14}]}}, "DD-RSH-CAM": {"method": {"name": "DD-RSH-CAM supercell at one k-point, with the atoms relaxed from where r²SCAN+rVV10 left them after a search in PBEsol, and also from where the other hybrid did, and from the structures that were supplied afterwards, and corrected for its size, with r²SCAN+rVV10's changes of energy in a larger supercell of 100 atoms at four k-points", "program": "Our DFT code, after the semilocal runs in VASP 6.6.1, with our own scripts for the search, the relaxations and the size correction", "known_error": "As it's run here, against 9 measured levels of interstitials (all in Si or Ge), this method was 0.23 eV off on average, or 20% of the gap (54% at worst), and mostly too high, where guessing mid-gap is 26% off. Any that it didn't find in the gap (2) count as at its edge. That missed our pass mark, since it lacked over a fifth of the levels. It gave no value for 1 more. For impurities of all sorts it missed our pass mark in Ge, since it lacked over a fifth of the levels and it often mistook the change from one guest to another: 30 levels were 23% of the gap off on average, and mostly too high. The tests of the method as it's run here weren't blind: the calculation, and our rules for which values count, were refined after results on those cases had been seen, though nothing was fitted to them."}, "values": {"host_band_gap_eV": 0.6, "stable_charges": [2, 0], "further_charges_may_be_stable": true, "transition_levels": [{"charges": "+2/0", "above_valence_band_eV": 0.48, "below_conduction_band_eV": 0.12}]}}}, "formation_energy_from_the_elements_in_mid_gap": {"about": "The guest comes from its element at 0 K, and any atom that it replaces returns to its own, so no compound limits their chemical potentials. The Fermi level is in the middle of HSE06's gap, and each method has its own lowest charge there. The elements have r²SCAN's structures and magnetic orders in each method, but for weak moments and moves worth under 0.05 eV, and any change that r²SCAN found in a larger supercell is added in each, unless the notes on HSE06 say otherwise. Unless it's noted otherwise, the r²SCAN and rev-vdW-DF2 values are VASP's, shifted by our DFT code's difference from it on single points in r²SCAN. The HSE06 value comes from the same code and supercells as its levels, with no dispersion forces. The rev-vdW-DF2 value comes from single points in VASP on r²SCAN's structures and spins, at each charge within 0.5 eV of the lowest in r²SCAN. HSE06's and rev-vdW-DF2's formation energies haven't been checked against measurements.", "r²SCAN+rVV10": {"program": "VASP, shifted towards our DFT code", "charge": 2, "energy_eV": 0.62}, "HSE06": {"program": "our DFT code", "charge": 2, "energy_eV": 0.53, "by_charge_with_fermi_level_at_valence_band_top_eV": {"+2": -0.21, "0": 0.98}}, "rev-vdW-DF2": {"program": "VASP, shifted towards our DFT code", "charge": 2, "energy_eV": 0.56}, "agreement": {"on_the_sign": "they agree", "spread_eV": 0.09, "spread_as_percent_of_the_mean_size": 16}}, "explaining_quantities": {"about": "These are for the first supercell, and the charges that came out stable, except those whose energy is only an estimate. Each functional relaxes from the last one's structure, and stops once it's predicted to gain under 8 meV more (16 in r²SCAN, after its first step), so distances may be a few hundredths of an Å off its own minimum, or still the last one's. One k-point can split bonds that should be equal, by as much as 6% for a soft centre in a narrow gap, and so a splitting of that size doesn't show a real distortion. A guest's move off its site may be false too. Orbitals are Kohn–Sham ones at the supercell's one k-point, which misses the band edges, and count from that functional's own valence-band top with no correction for the cell's charge, so they aren't transition levels. The nearest atoms needn't all be bonded.", "host_band_edges_on_r²SCAN+rVV10's_structure_with_the_mean_potentials_aligned": {"r²SCAN+rVV10": {"valence_band_top_eV": 0.0, "conduction_band_bottom_eV": 0.52}, "HSE06": {"valence_band_top_eV": -0.15, "conduction_band_bottom_eV": 0.61}}, "host_static_permittivity_in_r²SCAN_principal_values": [21.2, 119.8, 139.8], "r²SCAN+rVV10": {"moments_and_shares": "within VASP's atomic spheres", "by_charge": {"+2": {"nearest_atoms_Å": {"Te": [2.51, 2.57, 2.57]}, "largest_move_of_a_host_atom_Å": 2.02, "the_cell's_moment_μB": 0, "highest_filled_orbital": {"eV": -0.15, "percent_on_the_guest": 1}, "lowest_empty_orbital": {"eV": 0.66, "percent_on_the_guest": 1}}, "0": {"nearest_atoms_Å": {"Te": [2.52, 2.55, 2.55]}, "largest_move_of_a_host_atom_Å": 2.09, "the_cell's_moment_μB": 0, "highest_filled_orbital": {"eV": 0.08, "percent_on_the_guest": 0}, "lowest_empty_orbital": {"eV": 0.73, "percent_on_the_guest": 1}}}}, "HSE06": {"moments_and_shares": "Hirshfeld's and Voronoi's, in our DFT code", "by_charge": {"+2": {"nearest_atoms_Å": {"Te": [2.5, 2.57, 2.57]}, "largest_move_of_a_host_atom_Å": 2.05, "the_cell's_moment_μB": 0, "highest_filled_orbital": {"eV": -0.19, "percent_on_the_guest": 2}, "lowest_empty_orbital": {"eV": 0.97, "percent_on_the_guest": 2}}, "0": {"nearest_atoms_Å": {"Te": [2.51, 2.54, 2.54]}, "largest_move_of_a_host_atom_Å": 2.11, "the_cell's_moment_μB": 0, "highest_filled_orbital": {"eV": 0.01, "percent_on_the_guest": 1}, "lowest_empty_orbital": {"eV": 1.03, "percent_on_the_guest": 1}}}}, "DD-RSH-CAM": {"moments_and_shares": "Hirshfeld's and Voronoi's, in our DFT code", "by_charge": {"+2": {"nearest_atoms_Å": {"Te": [2.51, 2.57, 2.57]}, "largest_move_of_a_host_atom_Å": 2.07, "the_cell's_moment_μB": 0, "highest_filled_orbital": {"eV": -0.21, "percent_on_the_guest": 1}, "lowest_empty_orbital": {"eV": 0.88, "percent_on_the_guest": 2}}, "0": {"nearest_atoms_Å": {"Te": [2.52, 2.55, 2.55]}, "largest_move_of_a_host_atom_Å": 2.12, "the_cell's_moment_μB": 0, "highest_filled_orbital": {"eV": 0.04, "percent_on_the_guest": 1}, "lowest_empty_orbital": {"eV": 0.89, "percent_on_the_guest": 1}}}}}, "structure": {"host": {"relaxed_in": "r²SCAN+rVV10", "relaxed_by": "our DFT code", "cell": {"a": 14.613, "b": 4.022, "c": 9.989, "beta": 94.73}, "sites": [["As", "4i", 0.1175, 0, 0.4386], ["As", "4i", 0.2951, 0, 0.8586], ["Te", "4i", 0.1283, 0, 0.9679], ["Te", "4i", 0.2785, 0, 0.3361], ["Te", "4i", 0.4653, 0, 0.7121]], "starting_structure": "a measured one from the Crystallography Open Database"}, "defect_in_r²SCAN+rVV10": {"supercell_vectors_Å": [[-0.856, 0.0, 9.952], [7.307, -10.054, 0.024], [7.307, 10.054, 0.024]], "the_16_nearest_atoms_from_the_guest_by_charge_Å": {"+2": [["As", 0.28, 0.0, -2.35], ["Te", -2.45, 0.0, 0.54], ["Te", 1.24, -1.98, 1.08], ["Te", 1.24, 1.98, 1.08], ["As", -1.43, 2.12, 2.47], ["As", -1.44, -2.12, 2.47], ["Te", -1.27, -2.14, -2.67], ["Te", -1.26, 2.15, -2.66], ["As", 0.24, -4.04, -0.36], ["As", 0.26, 4.05, -0.36], ["As", 3.67, 0.0, -1.77], ["Te", -0.51, 0.0, 4.15], ["As", -3.79, 1.95, -1.79], ["As", -3.79, -1.94, -1.79], ["Te", 2.61, -2.03, -3.27], ["Te", 2.61, 2.04, -3.27]], "0": [["As", 0.29, -0.16, -2.36], ["Te", -2.45, 0.02, 0.61], ["Te", 1.2, 1.97, 1.07], ["Te", 1.03, -2.03, 1.16], ["As", -1.42, 2.01, 2.49], ["As", -1.52, -2.03, 2.46], ["Te", -1.63, -1.92, -2.5], ["Te", -1.2, 2.1, -2.65], ["As", -0.02, -4.0, -0.45], ["As", 0.13, 4.07, -0.43], ["As", 3.78, -0.01, -1.61], ["Te", -0.56, 0.0, 4.22], ["Te", 2.71, -2.05, -3.04], ["As", -3.76, 1.93, -1.77], ["Te", 2.67, 2.03, -3.14], ["Te", -2.31, 4.06, 0.57]]}}}, "notes": {"on all the methods": ["Charges from +4 to 0 were calculated, in a supercell of 50 atoms whose images lie 10.0 Å apart. There, at one mean-value k-point, away from Γ, VASP relaxed 131 defect structures with PBEsol, and then, with r²SCAN+rVV10, the best at each charge that the defect held. A relaxation stops, often at its first step in the second functional, once it is predicted to gain under 4 meV more in the first or 8 meV in the second (16 after its first step), and that gain is counted. One that runs out of steps may have up to 50 meV left. The size correction (after Kumagai and Oba) uses a static permittivity of 21 to 140 by axis. Of the structures in PBEsol, 60 began from random places, at charges of +4, +3, +2, +1 and 0, and 17 of these came to no usable end. Where PBEsol left other forms near the best there, the lowest few were relaxed in r²SCAN+rVV10 too. Last, eight in PBEsol began from the best structure of a nearby charge. That stage, with its finds carried to nearby charges, lowered the first supercell's own state by 0.31 eV at +3 and 0.46 eV at +2. Since the first supercell's size can decide between close structures, four more of them, at charges of +4 and 0, were relaxed in r²SCAN+rVV10 in a larger one too. So were two that came of relaxing a winner's structure at a nearby charge in the first supercell, at charges of +2 and +1. For the charge +4 such a structure lies 0.16 eV (21% of HSE06's gap) below the earlier choice there, and 0.04 eV below it in the first supercell. It takes that one's place in both cells. For the charge +2 such a structure lies 0.17 eV (22% of HSE06's gap) below the earlier choice there, and 0.12 eV above it in the first supercell. It began from a structure that had won at 0, and takes the earlier one's place in both cells. For the charge +1 such a structure lies 0.27 eV (36% of HSE06's gap) below the earlier choice there, and 0.05 eV below it in the first supercell. It began from a structure that had won at 0, and takes the earlier one's place in both cells. For the charge 0 such a structure lies 0.26 eV (34% of HSE06's gap) below the earlier choice there, and 0.05 eV below it in the first supercell. It takes that one's place in both cells. Unless it was supplied later, a structure that was replaced didn't go on to the hybrids, in which it could be the lower. After all that, one more structure was supplied, since other runs of ours suggested a lower state or a further stable charge. At +4 there was one from an earlier pass of this study, which only a hybrid had reached. That one was relaxed in r²SCAN+rVV10 in the first supercell and, if it was sound there, in the larger one, which decides. At +4 it gave no clearly lower state that is counted in r²SCAN+rVV10.", "At a charge of +4, +2 and 0 at least one starting structure didn't settle, or moved atoms too far out for this cell, and is left out. No run was made at a negative charge, since the search stops where PBEsol shows no level of the defect's own for more electrons, so such a state isn't ruled out.", "But for what was supplied, only its likeliest places and some random ones were calculated, so a lower one may have been missed.", "A guest that takes a host atom's site, and leaves that atom between the others, can count as this defect too, but the search often misses such forms. The values aren't compared with those of the two as separate defects, which may cost less.", "At a charge of +2 and 0 it has in effect taken one As's site in the first supercell, so the atom without a site is the host's.", "Only the nearest neighbours are listed, so longer bonds may be left out.", "Every value leaves out spin–orbit coupling, which in r²SCAN+rVV10 narrows the host's gap by 0.14 eV (26%).", "The host was relaxed with its symmetry kept. On a coarser k-mesh that both codes took, VASP's gap with the supercell's PAW files differs from our DFT code's in HSE06 by −0.042 eV (−5.5%), and in DD-RSH-CAM by −0.019 eV (−3.1%). The conduction-band bottom is set by our DFT code's gap, so depths below it from VASP's cells would change by as much against VASP's own.", "DD-RSH-CAM's share of exact exchange comes from the electronic permittivity in r²SCAN, and wasn't made self-consistent. Fitted to the screening in the random-phase approximation on r²SCAN's bands, its inverse range is 1.20 Å⁻¹.", "The search can still miss a lower structure. In 91 settled defects of a random sample, twelve further random starting structures at each charge that they held lowered the least energy at some Fermi level by over 0.1 eV in 11, in r²SCAN's first supercell. The median of those falls was 0.4 eV (17% of the gap), and the largest 1.9 eV. Counting unstable charges too, 27 of 424 states fell by over 0.1 eV. This record's values include no such further random structures.", "At a charge of +3 and +2, the search's last stage replaced its earlier state, for a gain of under 0.5 eV. That earlier state could still be the lower in a larger supercell or a hybrid.", "To scale any error here, 0.1 eV is 13% of this crystal's gap in HSE06. The tests and other runs of ours that the methods' notes cite mostly used earlier builds of the programs."], "on r²SCAN+rVV10": ["Aligned by the mean electrostatic potential, HSE06's valence-band top lies 0.15 eV below r²SCAN+rVV10's, and its conduction-band bottom 0.09 eV above r²SCAN+rVV10's, whose gap is 0.52 eV with the supercell's settings. Unless it is said below, a deep level stays put while those edges move, so its depth changes by that edge's shift.", "With r²SCAN+rVV10, VASP also relaxed the states that are stable or nearly so in a larger supercell, of 100 atoms whose images lie 14.6 Å apart, and corrected them likewise. That changed their energies by +0.37 eV at +4, +0.36 eV at +3, +0.05 eV at +2, +0.02 eV at +1 and +0.05 eV at 0. In that cell they and the perfect crystal were last relaxed with four k-points in place of one, which by itself changed their energies by up to 0.05 eV, except that a state with a trapped or a widely spread carrier kept one, and takes that change from a state without it. The results include those changes, while the structures are the first cell's. Any other charge takes the change of the nearest one that was repeated, or of that one's earlier structure where the larger cell chose another. Counting from the valence-band top, and with the structures that the larger cell chose, the first cell alone gave (+4/+2) at 0.07 eV; (+2/0) at 0.57 eV.", "The level (+2/0) takes more than one electron at once (negative U), and there the charge +1 lies 0.19 eV higher by a hydrogen-like estimate.", "At a charge of +4 it or the atoms near it can rearrange, but the best such structure that was found misses being stable by 0.17 eV where it comes nearest: it has 1 As at 2.33 Å and 3 Te at 2.49 to 2.52 Å, and one As atom has moved 1.3 Å away from it.", "From its element at 0 K, whatever else that would form, it costs 0.28 eV less.", "At a charge of +3, where it isn't stable, the last carriers may be the band's own, which only so small a cell holds near the defect.", "The chemical potentials rest on energies at 0 K in r²SCAN+rVV10, by our DFT code, of the elements, the host and any competing phases, each relaxed within its symmetry and searched for lower magnetic states in small cells. Those phases were picked from lists of known and predicted crystals by earlier calculations and learned potentials' estimates, so one may have been missed. Unmeasured cells that seem to be only the host with a little of the guest weren't counted."], "on HSE06": ["Our DFT code then relaxed the perfect cell and seven of the defect's structures in HSE06, on the same lattice but without dispersion forces. The perfect cell's atoms moved by up to 0.03 Å, which gained 0.08 eV, and the defect's structures were given the same moves beforehand. The valence-band top and the gap of 0.73 eV are HSE06's by our DFT code for the crystal's own cell, whose atoms were relaxed likewise, but on a k-mesh and with its symmetry kept. That narrowed the gap by 0.03 eV.", "At each structure's end our DFT code searched for a lower electronic state, with the net spin free. The atoms were held in that search, so it can miss a state that is lower only once they have moved. For the states that count it found none more than 0.03 eV lower.", "At a charge of +4 the defect was also relaxed from the structure and spin that it has in DD-RSH-CAM, which gave no clearly lower state that it holds tightly. Last, this hybrid relaxed the defect straight from each supplied structure. At +4 that gave no clearly lower state that is counted.", "With r²SCAN+rVV10, VASP also relaxed the states that are stable or nearly so in a larger supercell, of 100 atoms whose images lie 14.6 Å apart, and corrected them likewise. That changed their energies by +0.37 eV at +4, +0.36 eV at +3, +0.05 eV at +2, +0.02 eV at +1 and +0.05 eV at 0. In that cell they and the perfect crystal were last relaxed with four k-points in place of one, which by itself changed their energies by up to 0.05 eV, except that a state with a trapped or a widely spread carrier kept one, and takes that change from a state without it. HSE06 wasn't run in that cell, and its energies at those charges are given the same changes. Any other charge takes the change of the nearest one that was repeated, or of that one's earlier structure where the larger cell chose another. But the hybrid's state takes +0.42 eV at +4 instead, which is r²SCAN+rVV10's change for another of its structures or spins.", "As the Fermi level rises through the gap, the defect's charge goes from +2 to 0. (+2/0) lies 0.59 eV above the valence-band top and 0.14 eV below the conduction-band bottom. It takes more than one electron at once (negative U), and there the charge +1 lies 0.13 eV higher by a hydrogen-like estimate. No negative state was found to be stable in the gap.", "Counting from the valence-band top, the study from r²SCAN+rVV10's energies, in HSE06's gap of 0.76 eV on r²SCAN's structure, has (+2/0) at 0.57 eV.", "At a charge of +4 it can rearrange, but the best such structure that was found misses being stable by 0.03 eV where it comes nearest: it has 1 As at 2.34 Å and 3 Te at 2.48 to 2.51 Å, and one As atom has moved 1.3 Å away from it, and two Te have formed a bond of 3.27 Å.", "The defect's own relaxation in HSE06 gained 0.13 eV at +4, 0.04 eV at +3, 0.06 eV at +2, 0.04 eV at +1 and 0.07 eV at 0."], "on DD-RSH-CAM": ["Our DFT code then relaxed the perfect cell and seven of the defect's structures in DD-RSH-CAM, on the same lattice but without dispersion forces. The perfect cell's atoms moved by up to 0.02 Å, which gained 0.01 eV, and the defect's structures were given the same moves beforehand. The valence-band top and the gap of 0.60 eV are DD-RSH-CAM's by our DFT code for the crystal's own cell, whose atoms were relaxed likewise, but on a k-mesh and with its symmetry kept. That hardly changed the gap. DD-RSH-CAM's share of exact exchange falls from 100% at short range to 3% at long range, which is the inverse of the crystal's electronic permittivity, and is half way between at 0.4 Å.", "At each structure's end our DFT code searched for a lower electronic state, with the net spin free. The atoms were held in that search, so it can miss a state that is lower only once they have moved. For the states that count it found none more than 0.03 eV lower.", "At a charge of +4 the defect was also relaxed from the structure and spin that it has in HSE06, which gave the state that counts, whose gain on relaxing is from there. Last, this hybrid relaxed the defect straight from each supplied structure. At +4 that gave no clearly lower state that is counted.", "With r²SCAN+rVV10, VASP also relaxed the states that are stable or nearly so in a larger supercell, of 100 atoms whose images lie 14.6 Å apart, and corrected them likewise. That changed their energies by +0.37 eV at +4, +0.36 eV at +3, +0.05 eV at +2, +0.02 eV at +1 and +0.05 eV at 0. In that cell they and the perfect crystal were last relaxed with four k-points in place of one, which by itself changed their energies by up to 0.05 eV, except that a state with a trapped or a widely spread carrier kept one, and takes that change from a state without it. DD-RSH-CAM wasn't run in that cell, and its energies at those charges are given the same changes. Any other charge takes the change of the nearest one that was repeated, or of that one's earlier structure where the larger cell chose another. But the hybrid's state takes +0.42 eV at +4 instead, which is r²SCAN+rVV10's change for another of its structures or spins.", "As the Fermi level rises through the gap, the defect's charge goes from +2 to 0. (+2/0) lies 0.48 eV above the valence-band top and 0.12 eV below the conduction-band bottom. It takes more than one electron at once (negative U), and there the charge +1 lies 0.12 eV higher by a hydrogen-like estimate. No negative state was found to be stable in the gap.", "Counting from the valence-band top, the study from r²SCAN+rVV10's energies, in HSE06's gap of 0.8 eV, has (+2/0) at 0.57 eV. That puts (+2/0) 0.19 eV below HSE06's conduction-band bottom.", "At a charge of 0, it has 1 As at 2.40 Å and 3 Te at 2.52 to 2.55 Å, and one As atom has moved 2.1 Å away from it.", "At a charge of +4 it can rearrange, but the best such structure that was found misses being stable by 0.35 eV where it comes nearest: it has 1 As at 2.35 Å and 3 Te at 2.49 to 2.52 Å, and one As atom has moved 1.3 Å away from it, and two Te have formed a bond of 3.27 Å.", "The defect's own relaxation in DD-RSH-CAM gained 0.03 eV at +4, 0.03 eV at +3, 0.08 eV at +2, 0.05 eV at +1 and 0.04 eV at 0."]}, "run_times": ["HSE06 single point, with a search for lower states, in our DFT code (50 atoms): 183 s on 8 vCPUs (AMD EPYC).", "HSE06 relaxation, with a search for lower states, in our DFT code, 9 runs (50 to 51 atoms): 180 to 1,447 s each on 8 vCPUs (AMD EPYC, Intel Xeon).", "HSE06 band edges of the host in our DFT code (10 atoms): 23 s on 16 vCPUs (AMD EPYC).", "HSE06 relaxation of the host's own cell in our DFT code (10 atoms): 131 s on 8 vCPUs (Intel Xeon).", "HSE06 band edges of the host in our DFT code (10 atoms): 117 s on 8 vCPUs (Intel Xeon).", "DD-RSH-CAM single point, with a search for lower states, in our DFT code (50 atoms): 211 s on 8 vCPUs (AMD EPYC).", "DD-RSH-CAM relaxation, with a search for lower states, in our DFT code, 9 runs (50 to 51 atoms): 169 to 2,594 s each on 8 vCPUs (AMD EPYC, Intel Xeon).", "DD-RSH-CAM band edges of the host in our DFT code (10 atoms): 25 s on 16 vCPUs (AMD EPYC).", "DD-RSH-CAM relaxation of the host's own cell in our DFT code (10 atoms): 118 s on 8 vCPUs (Intel Xeon).", "DD-RSH-CAM band edges of the host in our DFT code (10 atoms): 53 s on 8 vCPUs (AMD EPYC).", "HSE06 single point of a reference in our DFT code (2 atoms): 7 s on 8 vCPUs (AMD EPYC).", "r²SCAN+rVV10 single point, with a search for lower states, in our DFT code, 3 runs (50 to 51 atoms): 56 to 167 s each on 8 vCPUs (AMD EPYC, Intel Xeon).", "r²SCAN+rVV10 single point of a reference in our DFT code (2 atoms): 3 s on 8 vCPUs (AMD EPYC)."]}